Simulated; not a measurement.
{"formula": "Ba2PrPaO6", "space_group": "P2_1/c", "property": "relaxed structure and formation energy", "method": {"name": "r²SCAN", "program": "Our DFT code, and our DFT code for spin–orbit coupling", "known_error": "On compounds of Pa to Cm in our tests, with or without rVV10, it missed over 50 measured formation enthalpies by 0.07 to 0.08 eV per atom and 147 volumes by 2.2% on average. Its competing phases and elements may have used any of our builds. Put on one zero, their energies agreed within 0.13 meV per atom in nine of ten, but about one magnetic run in fifty ended in another state."}, "notes": ["A learned potential took the relaxation's first steps, and DFT finished it. No distortion of lower symmetry was looked for, except any that an order of spins or orbitals brings, so the crystal may be unstable against one.", "The values with spin–orbit coupling rest on a further run, with no atom moved. All the others leave it out. With Pa to Cm we haven't tested the coupling's effect on the formation energy against measurement, and it can differ much between functionals and between programs.", "The hull is built from a list of measured and predicted phases of these elements, in the same method. Most of those were relaxed by a learned potential and then loosely by DFT, which in a few left the potential's cell as it was.", "A label such as O1 counts that element's sites, in the structure's order.", "The formation energy is relative to bcc Ba, double hcp Pr, tetragonal Pa and O₂ molecules.", "Few compounds of Pa have been made, so a missing competing phase is likelier than usual.", "Pr is calculated as trivalent, with its 4f electrons held in the core, so their moment and levels are left out. Its PAW file is pslibrary's, regenerated with an added f projector that was set by agreement with VASP.", "Protactinium has no stable isotope, so this crystal is radioactive.", "Where empty 5f levels set the gap, that in r²SCAN can be far narrower than a hybrid functional's, and we haven't tested it against measurement.", "With spin–orbit coupling a gap in r²SCAN is usually too narrow, so it needn't be nearer the real one than the gap without."], "structure": {"cell": {"a": 6.292, "b": 6.326, "c": 10.884, "beta": 125.16}, "sites": [["Ba", "4e", 0.2586, 0.0297, 0.7499], ["Pr", "2a", 0, 0, 0], ["Pa", "2d", 0.5, 0, 0.5], ["O", "4e", 0.1745, 0.0257, 0.2625], ["O", "4e", 0.272, 0.7023, 0.0456], ["O", "4e", 0.348, 0.2251, 0.0494]], "relaxed_in": "r²SCAN", "before_relaxation": {"source": "a calculated one from the Alexandria database", "space_group": "P2_1/c", "cell": {"a": 6.332, "b": 6.369, "c": 10.956, "beta": 125.16}, "sites": [["Ba", "4e", 0.2586, 0.0291, 0.7498], ["Pr", "2a", 0, 0, 0], ["Pa", "2d", 0.5, 0, 0.5], ["O", "4e", 0.1773, 0.0248, 0.2622], ["O", "4e", 0.2721, 0.7046, 0.0441], ["O", "4e", 0.3438, 0.2271, 0.0479]]}}, "values": {"formation_energy_eV_per_atom": -3.541, "energy_above_hull_meV_per_atom": 0, "band_gap_eV": 3.83, "gap_is_direct": false, "least_direct_gap_eV": 3.9, "density_g_per_cm3": 6.96, "volume_Å3_per_atom": 17.71, "magnetic_order_without_4f_moments": "none", "formation_energy_with_spin_orbit_eV_per_atom": -3.553, "band_gap_with_spin_orbit_eV": 3.5, "least_direct_gap_with_spin_orbit_eV": 3.58, "dimensions_of_bonding": 3, "is_polar": false, "nearest_neighbours_Å": {"Pa–O": 2.18, "Pr–O": 2.4, "Ba–O": 2.67}, "neighbours": {"Ba": "8 O at 2.67 to 3.22 Å [2 more O at 3.57 to 3.66 Å]", "Pr": "6 O at 2.40 Å [PrO₆ octahedron]", "Pa": "6 O (2 at 2.18, 2 at 2.19 and 2 at 2.20 Å) [PaO₆ octahedron]", "O1": "1 Pa at 2.19 Å, 1 Pr at 2.40 Å and 2 Ba at 2.67 and 2.88 Å", "O2": "1 Pa at 2.18 Å, 1 Pr at 2.40 Å and 3 Ba (1 at 2.71, 1 at 3.00 and 1 at 3.21 Å)", "O3": "1 Pa at 2.20 Å, 1 Pr at 2.40 Å and 3 Ba (1 at 2.70, 1 at 2.98 and 1 at 3.22 Å)"}, "shortest_distances_of_other_pairs_Å": {"Ba–Pr": 3.72, "Ba–Pa": 3.72}, "lowest_mixture_of_other_formulas": [{"formula": "Ba4Pa2O9", "space_group": "P2_1/c", "share_of_atoms": 0.75, "formation_energy_eV_per_atom": -3.489, "structure_is_by_analogy": true}, {"formula": "Pr2O3", "space_group": "Ia-3", "share_of_atoms": 0.25, "formation_energy_eV_per_atom": -3.548, "structure_is_from": "the Materials Project"}], "energy_above_that_mixture_meV_per_atom": -37}, "notes_on_the_results": {"notes": ["Through its 8 O, Ba shares faces with 1 Pr and 1 Pa, edges with 4 Ba, 2 Pr and 2 Pa, and corners with 6 Ba, 1 Pr and 1 Pa. Through its 6 O, Pr shares faces with 2 Ba, edges with 4 Ba, and corners with 2 Ba and 6 Pa. Through its 6 O, Pa shares faces with 2 Ba, edges with 4 Ba, and corners with 2 Ba and 6 Pr.", "Learned potentials relaxed some other structures of this formula and put them higher, and DFT didn't calculate them. The nearest is in space group Fm-3m, and is estimated to lie about 80 meV per atom higher.", "The relaxed crystal is itself among the listed phases, one from Alexandria.", "Formation energies here have false steps from one lanthanide to the next. In our tests against measurement, and relative to La₂O₃, the sesquioxides in plain r²SCAN are bound too weakly by 0.4 eV for each Pr, 0.25 for Nd and 0.1 for Sm, and too strongly for Tb to Tm. The steps are smaller in alloys. The energy above the hull mostly cancels these steps. These calculations overstate the lanthanides' contraction. In our r²SCAN tests against measured cells, insulators' volumes were typically 2% too large with Pr or Nd and 1 to 2% too small with Dy to Tm, against 0.5% too large with Y, La or Lu. Pr's filled 4f level can really lie above the anions' bands, and narrow the gap greatly. Pr₂O₃'s measured optical gap is 3.9 eV (quoted by Boust et al., arXiv:2110.00400), while in our test HSE06 gave 5.3 with Pr's 4f shell frozen.", "No moments survive from a start with parallel spins.", "The band gap is indirect, from Γ to the zone-boundary point k = (0.5, 0, 0). The least direct gap lies at the zone-boundary point k = (0.5, 0.5, −0.5). Here k is in the reciprocal axes of the conventional cell.", "The earlier builds can't add it with PAW files that hold 4f electrons in the core. The two runs' gaps are 3.53 eV with the coupling and 3.86 eV without it, and the gap that is given adds that change to the ground state's own."]}, "run_times": {"relaxation_and_ground_state": ["The learned potential PET-OMat, first guess at the structure, which DFT may not use (20 atoms): 13 s on 4 vCPUs (AMD EPYC).", "Our DFT code, r²SCAN single point (20 atoms, 36 k-points, spin-polarised): 31 s on 4 vCPUs (Intel Xeon).", "Our DFT code, r²SCAN single point (20 atoms, 120 k-points): 15 s on 16 vCPUs (Intel Xeon).", "Our DFT code, r²SCAN relaxation (20 atoms, 36 k-points, 5 steps): 14 s on 16 vCPUs (Intel Xeon).", "Our DFT code, r²SCAN single point with band energies, 2 runs (20 atoms, 36 k-points): 9 s (bands at 35 k-points) and 16 s (bands at 85 k-points) on 16 vCPUs (Intel Xeon).", "Our DFT code, r²SCAN single point with band energies (20 atoms, 36 k-points, bands at 9 k-points): 31 s on 4 vCPUs (Intel Xeon).", "Our DFT code, r²SCAN single point with band energies (20 atoms, 24 k-points, bands at 13 k-points): 25 s on 4 vCPUs (Intel Xeon).", "Our DFT code, r²SCAN+SOC single point with band energies (20 atoms, 24 k-points, bands at 13 k-points, with a search for the band edges over many further k-points): 2.3 min on 4 vCPUs (Intel Xeon).", "Together these used 30 vCPU-minutes."]}}